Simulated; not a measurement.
{"formula": "Mg5Pd2Au", "space_group": "Pbam", "property": "optical response and colour of a metal", "method": {"name": "r²SCAN", "program": "dft", "known_error": "In our tests on 21 metals, its reflectance near 633 nm missed the measured one by 4 percentage points in the median, but by 19 to 28 in copper, TiN and AuAl₂, and in an earlier test by 38 in VN."}, "notes": ["The spectrum is that of independent particles, without local fields or spin–orbit coupling. The free electrons' damping isn't calculated, but taken as 0.1 eV. The transitions between bands are smeared by 0.1 eV, and their lifetimes, which would smooth peaks and dips, are left out.", "A reflectance is a flat surface's at normal incidence, and the colour is that of its mirror reflection in daylight. They and ε are means over polarisations. The film is free-standing and has that mean ε, and the sunlight is AM1.5G. The sphere is far smaller than the wavelength, and a value for a range is a mean over photon energy.", "The lowest plasmon is taken as the first energy at which ε₁ rises through zero with an ε₂ under 2, or under 5 if that zero is sharp. The strongest peak of energy loss can lie far higher. Over 8 eV ε₁ often grazes zero, so the plasmon can be many eV wide, and another zero could have counted. Its energy hasn't been tested against measurement."], "values": {"unscreened_plasma_energy_of_free_electrons_eV": 5.89, "least_unscreened_plasma_energy_over_polarisations_eV": 5.51, "polarisation_of_plasmon_and_onset": "along c", "lowest_plasmon_eV": 8.4, "interband_onset_eV": null, "reflectance_percent": {"450 nm": 66, "550 nm": 74, "633 nm": 77, "650 nm": 78}, "permittivity_at_633_nm": {"ε1": -16, "ε2": 11}, "interband_ε2": {"0.5 eV": 140, "0.75 eV": 64, "1 eV": 33, "1.25 eV": 20, "1.5 eV": 15, "2 eV": 11, "3 eV": 5.9, "5 eV": 2.8}, "plasmonic_quality_−ε1/ε2_at_633_nm": 1.4, "colour_CIELAB": {"L*": 89, "a*": -2, "b*": 6, "C*": 6}, "sunlight_absorbed_by_an_opaque_piece_percent": 21, "daylight_through_a_10_nm_film_percent": 33, "width_of_hyperbolic_range_eV": 0.0, "absorption_of_a_small_sphere_in_water_um2_per_um3": {"400 to 700 nm": 23, "700 to 1350 nm": 2.5}, "mean_interband_ε2_from_800_to_2500_nm": 45}, "structure": {"cell": {"a": 5.676, "b": 11.09, "c": 4.446}, "sites": [["Mg", "2a", 0, 0, 0], ["Mg", "4g", 0.1147, 0.265, 0], ["Mg", "4h", 0.1771, 0.6091, 0.5], ["Pd", "4h", 0.1547, 0.859, 0.5], ["Au", "2c", 0, 0.5, 0]], "relaxed_in": "r²SCAN", "starting_structure": "a calculated one from the Alexandria database"}, "ground_state": {"method": "r²SCAN", "program": "dft", "energy_above_hull_meV_per_atom": 43, "magnetic_order": "none"}, "notes_on_the_results": {"notes": ["The free electrons' plasma energy is 5.89 eV (5.5 along a, 6.0 along b and 6.2 along c). The plasmon is given for light polarised along c, where the crystal conducts best. With the transitions between bands, the lowest plasmon lies at 8.40 eV, where that polarisation's ε₁ rises through zero and ε₂, with the free electrons' part, is 1.7.", "For light polarised along c, the ε₂ of the transitions between bands is already over 1 at 0.3 eV, the lowest energy that is looked at, so no onset is given. A clear window, in which it stays under 1 just above the plasmon, is looked for only where the plasmon lies under 5 eV.", "At 633 nm, depending on the polarisation, it reflects 76% along a, 77% along b and 78% along c, a contrast of 2 points.", "The absorption of a small sphere of it in water has no strong, clear peak between 0.5 and 5 eV, but rises to 164 μm² per μm³ by 5 eV. The sphere's plasmon needs ε₁ near −3.5 and a small ε₂."]}, "run_times": {"this_property": ["r²SCAN single point with independent-particle optics (16 atoms, 210 k-points, 105-point k-mesh for the optics, 213 bands, k·p interpolation between the k-points): 3.2 min on 4 vCPUs (AMD EPYC)."]}}